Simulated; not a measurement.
{"formula": "Mn2TeS6", "space_group": "C2/m", "property": "one free layer's structure and bands, and the energy to peel it off the crystal", "method": {"name": "r²SCAN+rVV10, with HSE06 for the gap that is marked so", "program": "dft", "known_error": "Layers with moments or a Hubbard U are all but untested against measurement, and in our tests of r²SCAN+rVV10 on others its exfoliation energies lay within the wide scatter of measurements for three crystals and 35% under the one measurement for a fourth, the gaps of 11 monolayers were on average a fifth narrower than tunnelling spectra give on a substrate (which itself narrows them), and the ionisation energies of three dichalcogenides were within 0.15 eV of the usual values on a substrate, so that with the narrow gaps their affinities came out 0.4 to 0.6 eV too large, while wide-gap BN's ionisation energy was 1.5 eV too small. Those tests were all without HSE06."}, "notes": ["The gap is called direct or indirect in the zone of the layer's magnetic cell.", "Here k is in the reciprocal vectors of the layer's cell.", "The layer's other figures leave out spin–orbit coupling.", "The free layer keeps the order of spins that it has within the crystal, and no other was tried.", "The shortest contact between the crystal's layers is S–S.", "The layer was relaxed with about 14 Å of vacuum between its images, keeping its symmetry, and wasn't tested for distortions or unstable vibrations. Its cell is converged to about 0.3% by its stress, with any steps made between relaxations in fixed cells.", "The space group and the ground state are the bulk crystal's, as are the sizes of the errors in the later notes, though their warnings about the method hold for the layer too.", "The remaining notes are on the crystal's structure and ground state.", "r²SCAN+rVV10 can choose the wrong magnetic order, or give one to a crystal that really has none."], "caution": "Some of these results are doubtful; see the notes after them.", "structure": {"free_layer": {"layer_group_in_its_standard_setting": "c2/m11", "cell": {"a": 3.483, "b": 18.377, "gamma": 90.0}, "columns": ["element", "x", "y", "height_Å", "moment_within_its_sphere_μB"], "atoms": [["Mn", 0.0, 0.1709, -0.004, -2.93], ["Mn", 0.5, 0.6709, -0.004, 2.93], ["Mn", 0.0, 0.8291, 0.004, 2.93], ["Mn", 0.5, 0.3291, 0.004, -2.93], ["Te", 0.0, 0.5, 0.0, 0.0], ["Te", 0.5, 0.0, 0.0, 0.0], ["S", 0.0, 0.0699, -1.467, 0.03], ["S", 0.5, 0.5699, -1.467, -0.03], ["S", 0.0, 0.3774, -1.345, 0.07], ["S", 0.5, 0.8774, -1.345, -0.07], ["S", 0.0, 0.7235, -1.261, -0.14], ["S", 0.5, 0.2235, -1.261, 0.14], ["S", 0.0, 0.2765, 1.261, 0.14], ["S", 0.5, 0.7765, 1.261, -0.14], ["S", 0.0, 0.6226, 1.345, -0.07], ["S", 0.5, 0.1226, 1.345, 0.07], ["S", 0.0, 0.9301, 1.467, -0.03], ["S", 0.5, 0.4301, 1.467, 0.03]], "relaxed_in": "r²SCAN+rVV10"}, "bulk_crystal": {"cell": {"a": 15.129, "b": 3.488, "c": 7.239, "beta": 103.17}, "sites": [["Mn", "4i", 0.3295, 0, 0.6572], ["Te", "2a", 0, 0, 0], ["S", "4i", 0.1771, 0, 0.1234], ["S", "4i", 0.1724, 0, 0.5632], ["S", "4i", 0.4899, 0, 0.727]], "relaxed_in": "r²SCAN+rVV10", "starting_structure": "a calculated one from the Alexandria database"}}, "values": {"exfoliation_energy_meV_per_Å2": 17.8, "exfoliation_energy_meV_per_atom": 64, "exfoliation_energy_from_a_better_stacking_meV_per_Å2": 18.8, "layer_band_gap_eV": 0.58, "layer_gap_is_direct": false, "layer_least_direct_gap_eV": 0.69, "layer_valence_top_at": "Γ", "layer_conduction_bottom_at": "a point near k = (0.26, 0.5)", "layer_band_gap_hse06_eV": 0.76, "layer_band_gap_with_spin_orbit_eV": 0.57, "layer_ionisation_energy_eV": 5.84, "layer_electron_affinity_eV": 5.26, "layer_magnetic_order": "antiferromagnetic", "layer_thickness_between_outermost_nuclei_Å": 2.93, "layer_strain_when_freed_percent": {"least": -0.2, "greatest": -0.1}, "layer_spacing_in_the_crystal_Å": 5.79, "shortest_contact_between_layers_Å": 3.37}, "ground_state": {"method": "r²SCAN+rVV10", "program": "dft", "energy_above_hull_meV_per_atom": 64, "magnetic_order": "antiferromagnetic"}, "notes_on_the_results": {"notes": ["By an estimate from runs of rigid layers, the crystal would gain 1.0 meV/Å² by sliding its layers to another stacking.", "Where the edges lie is less sure than the gap, since other valleys may come close.", "In HSE06, by the DFT code, at the same positions and without spin–orbit coupling, the layer's gap is 0.76 eV. The crystal's gap in HSE06 is 0.23 eV.", "In the DFT code's r²SCAN+rVV10, the layer's gap is 0.57 eV with spin–orbit coupling and 0.58 eV without. The run with the coupling was started with the spins along the layer's normal.", "The cell given is the layer's magnetic one, with 2 times the area of its chemical cell.", "The remaining notes are on the crystal's structure and ground state.", "Calculated moments can open a gap as narrow as this crystal's in one that is really a metal, as r²SCAN's do in TaSe₂, though a real gap may also be wider."]}, "run_times": {"this_property": ["r²SCAN+rVV10 single point, 11 runs (18 atoms, spin-polarised): from 11 s to 20 s (both of those: 126 k-points) on 16 vCPUs (AMD EPYC), summing to 2.5 min.", "r²SCAN+rVV10 relaxation in a fixed cell, 4 runs (18 atoms, 18 k-points, spin-polarised, cell with vacuum, 4 steps): 18 to 22 s each on 16 vCPUs (AMD EPYC), summing to 82 s.", "r²SCAN+rVV10 single point with band energies, 5 runs (18 atoms, spin-polarised): from 16 s (10 k-points, bands at 14 k-points) to 54 s (18 k-points, bands at 67 k-points, cell with vacuum) on 16 vCPUs (AMD EPYC), summing to 3.1 min.", "HSE06 single point with band energies, 2 runs (18 atoms, 6 k-points, bands at 5 k-points, spin-polarised): 54 to 60 s each on 32 vCPUs (AMD EPYC).", "HSE06 single point with band energies, 4 runs (18 atoms, 18 k-points, spin-polarised): from 42 s (bands at 6 k-points) to 64 s (bands at 14 k-points) on 16 vCPUs (AMD EPYC), summing to 3.4 min.", "PBEsol+U single point, 12 runs (18 atoms, spin-polarised): from 7 s (10 k-points) to 34 s (5 k-points, cell with vacuum) on 4 vCPUs (AMD EPYC), summing to 3.5 min.", "PBEsol+U search for the lowest filling of the orbitals, 2 runs (18 atoms, spin-polarised, light settings): 20 s (10 k-points) and 48 s (5 k-points, cell with vacuum) on 4 vCPUs (AMD EPYC).", "r²SCAN+rVV10+SOC single point with band energies (18 atoms, 10 k-points, bands at 14 k-points): 57 s on 16 vCPUs (AMD EPYC).", "Together these used 4.4 vCPU-hours."]}}